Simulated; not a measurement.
{"stack_from_the_bottom_up": "Al3Nb(112) | about 7.5 Cl atoms per nm² | Al3Nb(112)", "subject": "The electrical resistance and the adhesion of a join that holds foreign atoms, such as an etch, a precursor or the air leaves, as at the floor of a via in a chip's wiring.", "series": ["Conductors on both sides of about 7.5 Cl atoms per nm² (what changes is the conductor)", "About 7.5 foreign atoms per nm² between two crystals of Al3Nb(112) (what changes is their element)"], "method": {"structure": "Plane-wave PAW r²SCAN in our DFT code, at 0 K, with a smooth cutoff centred on 450 eV and no spin–orbit coupling. The slab has 126 atoms and 83 Å², with vacuum beyond it and a dipole correction. Its crystals share one plane lattice, at which each bulk was relaxed along the normal. Each lead's outer planes keep that bulk's spacing, and the upper ones move as one block. The rest was relaxed with 10 k-points in the plane and 0.2 eV of Gaussian smearing, without spin.", "search": "The learned potentials PET-MAD-XS and PET-MAD proposed forms, in 765 relaxations and short anneals. Those varied each crystal's translation and twin, the foreign atoms' places, those of a compound's unlike atoms, and the number of each lead's atoms at its face (by whole formula units), which come from or go to its bulk. 4 of 4 independent searches ended within 0.01 J/m² of PET-MAD's lowest. r²SCAN relaxed 14 forms, and the lowest that kept both leads' crystals whole is given. The faces, their orientation and the repeat were chosen, and the foreign atoms were kept at the join and from forming a gas's molecules, so their loss wasn't tried.", "resistance": "Landauer transmission at zero bias between two semi-infinite perfect crystals, from plane-wave PAW DFT in our DFT code, in r²SCAN, PBEsol and LAK (the meta-GGA of Lebeda, Aschebrock and Kümmel), all on one structure. The junction's potential comes from a slab of 246 atoms, with about 15 Å or more of each crystal, k-points that span 57 Å or more, Fermi–Dirac occupations at 300 K and no search for lower electronic states. Each crystal's potential comes from a bulk run of its own. The plane waves fade out smoothly around 360 eV in r²SCAN, 390 eV in PBEsol and 570 eV in LAK. The conductance per area, G, is averaged over the electrons' energies at 300 K, with the atoms at rest, and is summed over 72 inequivalent k-points in r²SCAN, on a fixed mesh of 14×10. With G₁ and G₂ the perfect crystals' ballistic conductances, the specific resistance is 1/G − (1/G₁ + 1/G₂)/2, a formula that takes the arriving electrons' directions to be randomised. 1 fΩ m² is 10⁻¹⁵ Ω m².", "adhesion": "The work of separation is the least that was found for a cut at the join, with the foreign atoms free to take any place on either face, so a fast crack may need more. The leads' atoms only relax after each such move, though that can rebuild a face. None comes from or goes to the bulk on parting, so the faces keep any vacancies of the join. The potentials relaxed 993 partings, and r²SCAN their best 6. Those came from two independent searches, whose works agreed within 0.01 J/m². They tried other places for the foreign atoms only in cuts that ran among them or within about a plane of the nearest, though then from any depth, and only relaxed the other cuts. Each half keeps the stack's plane lattice, and was shaken and relaxed by r²SCAN, with no other search for reconstructions. The energies are single points with 22 k-points and 0.15 eV of smearing, extrapolated to none, each with a search for lower electronic states, which tries other magnetic orders in r²SCAN only. PBEsol and RPBE use r²SCAN's structures, scaled evenly to their own mean volume of the two leads."}, "checks_and_errors": {"resistance": "This method missed its lab check. On sharp joins of 27 pairs of elemental metals, the main method differed from the resistances measured in cold, mostly sputtered multilayers by a factor of 1.8 on average, with 16 too high, and several off by over threefold. A magnet counted by a quarter of the sum of its two spins' resistances. Without the 4 pairs that mix most in those samples the mean factor was 1.6. Where two pairs' measurements differ by over 75%, it ordered them rightly 83% of the time. Through a layer of h-BN it was many orders of magnitude under the one measurement, whose transferred sheet may not have been in clean contact. We found no usable measurement for a conducting liner, a residue or a compound's join. As a second code, SIESTA with TBtrans repeated 88 of our smaller junctions in PBEsol, on the same structures and by the same formula. Of those, 53 had a liner or residue, and 81 were drawn at random. It gave no result on 2 more. It hadn't finished 2 more. Our DFT code's whole resistance differed from SIESTA's by a median 1.9%, and by at most 17%.", "adhesion": "Works of adhesion missed our lab check, on 12 similar pairs, nearly all with Cu. Clean cells at 0 K differed from the measurements, most of which were made hot, by 99% of their size on average (10 too high).", "our_tests_of_these_stacks": "In 12 stacks, longer leads with refined k-points moved the resistance by under 4%, but by 9% through graphene. In eight, denser k-points moved the work by under 1%. The structure is far less sure. Nearly tied forms have differed twofold in resistance. In ten such joins a repeat of 1.6 to 2 times the area, with nearly the same amount, changed the resistance by a median 11% and by up to 33%. It changed the work by a median 11% and by up to 43%, except that the weakest join's doubled. Those changes include any misses of the searches. In 12 drawn at random, a search of twice the effort from another seed ended over 0.01 J/m² lower twice and higher twice, by up to 0.09 J/m² (about 4% of a typical work). ", "limits": "A join with foreign atoms is in the lowest form that was found with the conductors' faces free to rearrange, and not as a process would leave it. Leads of one conductor are aligned or twinned, so their clean join has no ordinary grain boundary and little or no resistance, whereas two conductors' has its own. The repeat is too small for wide islands. Semilocal functionals can make an oxide or a halide conduct too well."}, "layers_in_r²SCAN": {"lower Al3Nb": {"crystal": "D022", "surface_cells": 3, "principal_strains_in_the_plane_percent": [0.0, 0.0], "strain_along_the_normal_percent": 0.0}, "Cl": {"atoms": {"Cl": 6}, "atoms_per_nm2": 7.3, "range_of_their_heights_A": 0.56}, "upper Al3Nb": {"crystal": "D022", "surface_cells": 3, "principal_strains_in_the_plane_percent": [0.0, 0.0], "strain_along_the_normal_percent": 0.0, "least_angle_between_its_closest_rows_and_those_of_the_crystal_below_deg": 0, "orientation": "the lower lead's, turned by 180° about the normal"}, "the_conductor's_atoms_at_the_join_beyond_two_perfect_faces": 0}, "resistance": {"by_method": {"r²SCAN": {"specific_resistance_fOhm_m2": 31.3, "conductance_per_fOhm_m2": 0.02423, "perfect_crystal's_ballistic_conductance_per_fOhm_m2": 0.1, "percent_of_channels_reflected": 75.9, "change_in_the_resistance_on_every_other_k_point_percent": 5.6}, "PBEsol": {"specific_resistance_fOhm_m2": 29.0, "conductance_per_fOhm_m2": 0.02615, "perfect_crystal's_ballistic_conductance_per_fOhm_m2": 0.108, "percent_of_channels_reflected": 75.8, "program's_estimate_of_the_k_sum's_error_in_the_conductance_percent": 0.8}, "LAK": {"specific_resistance_fOhm_m2": 32.2, "conductance_per_fOhm_m2": 0.0235, "perfect_crystal's_ballistic_conductance_per_fOhm_m2": 0.0969, "percent_of_channels_reflected": 75.8, "change_in_the_resistance_on_every_other_k_point_percent": -2.8}}, "range_across_methods_as_percent_of_their_mean": 10.6, "what_it_adds_to_a_via_of_10_by_10_nm_in_r²SCAN_ohm": 313}, "adhesion": {"the weakest cut": {"work_of_separation_J_m2": {"r²SCAN": 0.27, "PBEsol": 0.39, "RPBE": 0.04}, "Cl_atoms_on_each_half": {"lower": 3, "upper": 3}, "outer_layers_of_each_relaxed_half_ending_at_its_face": {"lower": "9 Al + 3 Nb / 3 Cl", "upper": "9 Al + 3 Nb / 9 Al + 3 Nb / 3 Cl"}, "work_functions_of_the_parted_faces_in_r²SCAN_eV": {"lower half": 4.68, "upper half": 4.67}}}, "other_low_forms": [{"r²SCAN_energy_over_the_given_form_J_m2": 0.004, "r²SCAN_specific_resistance_fOhm_m2": 29.6, "doubts": ["Some of these results are doubtful; see the notes after them."], "notes_on_the_results": {"doubts": ["In r²SCAN: a crystal has few channels. "]}}, {"upper_lead's_orientation": "turned by 180° about the normal from the given form's", "r²SCAN_energy_over_the_given_form_J_m2": 0.049, "r²SCAN_specific_resistance_fOhm_m2": 24.1, "doubts": ["Some of these results are doubtful; see the notes after them."], "notes_on_the_results": {"doubts": ["In r²SCAN: a crystal has few channels. "]}}], "with_copper_for_comparison": {"Cu(111) | about 7.5 Cl atoms per nm² | Cu(111)": {"specific_resistance_fOhm_m2": {"r²SCAN": 3.69, "PBEsol": 2.92, "LAK": 4.34}, "work_of_separation_J_m2": {"r²SCAN": 0.26, "PBEsol": 0.26}}}, "bonds_and_charges_in_r²SCAN": {"Cl": {"its_atoms": {"Cl": {"atoms": 6}}, "their_neighbours": {"Cl-Al": {"shortest_A": 2.51, "within_2.68_A": {"for_each_atom": 1.0, "mean_A": 2.53}}, "Cl-Cl": {"shortest_A": 3.56}, "Cl-Nb": {"shortest_A": 2.45, "within_2.96_A": {"for_each_atom": 1.0, "mean_A": 2.46}}}, "the_leads'_atoms_that_it_touches_beyond_that_range": {"Nb": {"atoms": 6}, "Al": {"atoms": 6}}}, "the leads' deeper relaxed planes": {"lower Al3Nb": {"Nb": {"atoms": 6}, "Al": {"atoms": 18}}, "upper Al3Nb": {"Al": {"atoms": 18}, "Nb": {"atoms": 6}}}}, "notes": ["From the bottom up, the repeat's layers of atoms around the Cl are 9 Al + 3 Nb / 6 Cl / 9 Al + 3 Nb, with 2.4 and 2.5 Å between their mean heights. One plane there is crossed by no bond of under 3.12 Å between the leads' atoms.", "A small or negative work, as in RPBE, is unsure, since these methods have no long-range dispersion and only r²SCAN relaxed the gap.", "In r²SCAN, PBEsol and LAK: a crystal has few channels. ", "r²SCAN found moments of up to 0.6 μB in the lower half and 0.6 μB in the upper half, counting the slab's far faces. The other methods' single points lost them, so those moments may be an artefact of r²SCAN."], "structure": {"about": "The relaxed slab. Its first 24 atoms and its next 24 are perfect crystal, which the lower and the upper lead continue.", "cell_A": [[7.4268, 0.0, 0.0], [-2.9747, 11.1157, 0.0], [0.0, 0.0, 37.0]], "atoms_A": [["Nb", 5.447, 6.084, 8.792], ["Nb", 1.98, 9.789, 8.792], ["Nb", 1.487, 2.379, 8.792], ["Al", 2.723, 7.01, 8.792], ["Al", -0.744, 10.716, 8.792], ["Al", 6.191, 3.305, 8.792], ["Al", 0.744, 5.158, 8.792], ["Al", 4.703, 8.863, 8.792], ["Al", 4.211, 1.453, 8.792], ["Al", 0.0, 7.937, 8.792], ["Al", 6.934, 0.526, 8.792], ["Al", 3.467, 4.231, 8.792], ["Nb", 2.477, 5.289, 6.5], ["Nb", -0.99, 8.995, 6.5], ["Nb", 5.944, 1.584, 6.5], ["Al", -0.246, 6.216, 6.5], ["Al", 3.713, 9.921, 6.5], ["Al", 3.221, 2.51, 6.5], ["Al", 5.201, 4.363, 6.5], ["Al", 1.734, 8.068, 6.5], ["Al", 1.241, 0.658, 6.5], ["Al", 4.457, 7.142, 6.5], ["Al", 0.99, 10.847, 6.5], ["Al", 0.497, 3.437, 6.5], ["Al", 6.933, 0.529, 27.433], ["Al", -0.002, 7.94, 27.433], ["Al", 3.465, 4.235, 27.433], ["Al", 6.189, 3.308, 27.433], ["Al", -0.745, 10.719, 27.433], ["Al", 2.722, 7.014, 27.433], ["Al", 4.209, 1.456, 27.433], ["Al", 4.702, 8.866, 27.433], ["Al", 0.742, 5.161, 27.433], ["Nb", 1.486, 2.382, 27.433], ["Nb", 1.978, 9.792, 27.433], ["Nb", 5.445, 6.087, 27.433], ["Al", 0.988, 10.85, 29.724], ["Al", 4.455, 7.145, 29.724], ["Al", 0.496, 3.44, 29.724], ["Al", 3.219, 2.514, 29.724], ["Al", 3.712, 9.924, 29.724], ["Al", -0.248, 6.219, 29.724], ["Al", 1.239, 0.661, 29.724], ["Al", 1.732, 8.071, 29.724], ["Al", 5.199, 4.366, 29.724], ["Nb", 5.943, 1.587, 29.724], ["Nb", -0.992, 8.998, 29.724], ["Nb", 2.476, 5.293, 29.724], ["Nb", -0.527, 8.516, 15.646], ["Nb", 6.396, 1.08, 15.653], ["Nb", 2.956, 4.781, 15.647], ["Al", 4.216, 9.426, 15.734], ["Al", 3.752, 2.024, 15.651], ["Al", 0.282, 5.722, 15.745], ["Al", 2.184, 7.526, 15.733], ["Al", 1.686, 0.094, 15.657], ["Al", 5.673, 3.813, 15.738], ["Al", 1.515, 10.283, 15.716], ["Al", 1.105, 2.781, 15.688], ["Al", 5.031, 6.536, 15.676], ["Nb", 3.936, 7.695, 13.427], ["Nb", 3.445, 0.284, 13.388], ["Nb", -0.013, 3.988, 13.438], ["Al", 1.219, 8.613, 13.404], ["Al", 0.718, 1.197, 13.373], ["Al", 4.694, 4.902, 13.398], ["Al", -0.746, 6.769, 13.4], ["Al", 3.2, 10.464, 13.402], ["Al", 2.717, 3.062, 13.372], ["Al", -1.515, 9.55, 13.363], ["Al", 5.43, 2.139, 13.366], ["Al", 1.962, 5.841, 13.376], ["Nb", 0.978, 6.888, 11.089], ["Nb", -2.491, 10.596, 11.083], ["Nb", 4.449, 3.188, 11.084], ["Al", -1.742, 7.815, 11.095], ["Al", 5.194, 0.405, 11.092], ["Al", 1.724, 4.115, 11.09], ["Al", 3.703, 5.961, 11.096], ["Al", 0.235, 9.664, 11.091], ["Al", -0.258, 2.26, 11.089], ["Al", 2.957, 8.743, 11.1], ["Al", 2.468, 1.332, 11.085], ["Al", -1.002, 5.041, 11.103], ["Al", 1.024, 2.88, 20.503], ["Al", 1.603, 10.196, 20.532], ["Al", 5.019, 6.532, 20.491], ["Al", 0.262, 5.73, 20.564], ["Al", 3.73, 2.019, 20.478], ["Al", 4.249, 9.437, 20.558], ["Al", 5.638, 3.814, 20.562], ["Al", 1.703, 0.121, 20.485], ["Al", 2.192, 7.509, 20.552], ["Nb", 2.924, 4.809, 20.56], ["Nb", 6.416, 1.102, 20.568], ["Nb", -0.53, 8.484, 20.558], ["Al", 5.421, 2.14, 22.853], ["Al", -1.503, 9.549, 22.85], ["Al", 1.953, 5.85, 22.859], ["Al", 4.676, 4.911, 22.841], ["Al", 0.732, 1.207, 22.815], ["Al", 1.216, 8.61, 22.844], ["Al", 2.709, 3.061, 22.815], ["Al", 3.212, 10.48, 22.844], ["Al", -0.762, 6.765, 22.843], ["Nb", -0.026, 3.991, 22.829], ["Nb", 3.451, 0.285, 22.78], ["Nb", 3.944, 7.695, 22.819], ["Al", 2.463, 1.337, 25.118], ["Al", 2.959, 8.747, 25.132], ["Al", -1.001, 5.038, 25.136], ["Al", 1.725, 4.112, 25.131], ["Al", 5.189, 0.411, 25.132], ["Al", -1.744, 7.821, 25.135], ["Al", -0.259, 2.256, 25.13], ["Al", 0.233, 9.672, 25.132], ["Al", 3.7, 5.966, 25.136], ["Nb", 4.441, 3.186, 25.137], ["Nb", -2.488, 10.599, 25.136], ["Nb", 0.977, 6.896, 25.141], ["Cl", -0.519, 8.49, 18.111], ["Cl", 2.864, 0.906, 18.399], ["Cl", -0.593, 4.614, 17.846], ["Cl", 6.416, 1.08, 18.109], ["Cl", 2.951, 4.783, 18.092], ["Cl", 3.35, 8.309, 17.838]]}, "run_times": ["r²SCAN relaxation of a bulk crystal, in our DFT code (4 atoms): 16 s on 16 vCPUs (AMD EPYC).", "r²SCAN relaxation of the bulk crystals on their common plane lattice, in our DFT code (4 atoms): 25 s on 16 vCPUs (AMD EPYC).", "search for the stack's forms with the learned potentials PET-MAD-XS and PET-MAD, 4 runs (126 atoms): 1,036 to 2,226 s each on 16 vCPUs (AMD EPYC, Intel Xeon).", "r²SCAN relaxation of the stack, in our DFT code, 14 runs (122 to 130 atoms): 252 to 2,515 s each on 16 vCPUs (AMD EPYC, Intel Xeon).", "r²SCAN single point of a strained bulk crystal, in our DFT code (4 atoms): 47 s on 16 vCPUs (AMD EPYC).", "r²SCAN single point, in our DFT code, 3 runs (126 atoms): 510 to 850 s each on 32 vCPUs (AMD EPYC, Intel Xeon).", "search for the weakest cut with the learned potentials PET-MAD-XS and PET-MAD, 2 runs (126 atoms): 404 to 427 s each on 16 vCPUs (AMD EPYC).", "r²SCAN relaxation of one of the parted halves, in our DFT code, 14 runs (62 to 64 atoms): 43 to 585 s each on 16 vCPUs (AMD EPYC, Intel Xeon).", "r²SCAN single point, in our DFT code, 4 runs (63 atoms): 714 to 1,772 s each on 16 vCPUs (AMD EPYC, Intel Xeon).", "PBEsol relaxation of a bulk crystal, in our DFT code (4 atoms): 69 s on 16 vCPUs (Intel Xeon).", "PBEsol single point, in our DFT code, 2 runs (63 atoms): 163 to 186 s each on 16 vCPUs (AMD EPYC).", "RPBE relaxation of a bulk crystal, in our DFT code (4 atoms): 21 s on 16 vCPUs (AMD EPYC).", "RPBE single point, in our DFT code, 2 runs (63 atoms): 1,539 to 2,228 s each on 16 vCPUs (Intel Xeon).", "PBEsol single point, in our DFT code (126 atoms): 33 s on one H100.", "RPBE single point, in our DFT code (126 atoms): 34 s on one H100.", "r²SCAN transmission in our DFT code, 3 runs (246 atoms): 82 to 112 s each on one H100.", "PBEsol transmission in our DFT code, 2 runs (246 atoms): 92 to 459 s each on one H100.", "LAK transmission in our DFT code (246 atoms): 157 s on one H100."]}